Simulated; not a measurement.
{"formula": "V5Si3", "space_group": "P6_3/mcm", "property": "magnetic ordering temperature, exchange couplings and magnons", "method": {"name": "r²SCAN linear response, with a classical Monte Carlo", "program": "The DFT code and UppASD 6.0.2"}, "notes": ["The spins are turned slightly, with all the electrons free to relax, and the energy is mapped on E = −Σ J e·e over pairs of unit vectors, so a positive J favours parallel spins.", "The Curie–Weiss temperature is much rougher than an ordering temperature, and can have the wrong sign where couplings compete.", "A coupling's neighbours are the number of such pairs that an atom of its first site has, on average.", "An element's sites are numbered as they come in the structure.", "The remaining notes are on the crystal's structure and ground state.", "A real form can lie above another if it is made at high pressure or temperature. DFT can also misrank two forms, as r²SCAN puts rutile above anatase, and hcp Co above bcc.", "r²SCAN can give a metal moments that are too large, or that the real one lacks, and can choose the wrong order."], "caution": "Some of these results are doubtful; see the notes after them.", "values": {"curie_temperature_K": 112, "mean_field_temperature_K": 150, "curie_weiss_temperature_K": 2.3, "model_keeps_the_order": true, "magnon_bandwidth_meV": 289, "spin_wave_stiffness_meV_Å2": 499, "exchange_stiffness_pJ_per_m": 3.7, "mean_spins_with_what_they_induce_μB": {"V1": 0.27, "V2": 0.83}, "chief_couplings": [{"pair": "V1–V1", "distance_Å": 2.4, "neighbours": 2, "spins": "parallel", "J_meV": -6.6}, {"pair": "V1–V1", "distance_Å": 4.1, "neighbours": 3, "spins": "parallel", "J_meV": 1.3}, {"pair": "V2–V2", "distance_Å": 2.97, "neighbours": 4, "spins": "parallel", "J_meV": -0.7}, {"pair": "V2–V2", "distance_Å": 3.03, "neighbours": 2, "spins": "parallel", "J_meV": 0.2}, {"pair": "V2–V2", "distance_Å": 4.24, "neighbours": 2, "spins": "parallel", "J_meV": 3.2}, {"pair": "V2–V2", "distance_Å": 4.33, "neighbours": 2, "spins": "parallel", "J_meV": 9.2}, {"pair": "V2–V2", "distance_Å": 4.73, "neighbours": 4, "spins": "parallel", "J_meV": -2.1}, {"pair": "V2–V2", "distance_Å": 4.8, "neighbours": 2, "spins": "parallel", "J_meV": -2.1}, {"pair": "V1–V2", "distance_Å": 2.98, "neighbours": 6, "spins": "opposed", "J_meV": -4.6}, {"pair": "V1–V2", "distance_Å": 4.52, "neighbours": 6, "spins": "opposed", "J_meV": -1.2}]}, "structure": {"cell": {"a": 7.105, "c": 4.802}, "sites": [["V", "4d", "1/3", "2/3", 0], ["V", "6g", 0.2463, 0, 0.25], ["Si", "6g", 0.6047, 0, 0.25]], "relaxed_in": "r²SCAN", "starting_structure": "a calculated one from the Materials Project"}, "ground_state": {"method": "r²SCAN", "program": "dft", "energy_above_hull_meV_per_atom": 45, "magnetic_order": "ferrimagnetic", "kind_of_order_is_decided_in_this_method": false}, "notes_on_the_results": {"notes": ["In this calculation it is a metal.", "All of one atom's couplings add up to: V1 +26.7, V2 +45.1 meV. In such a sum each counts as positive where it favours this order. The model fades them out between 12 and 24 Å, and each sum is of the faded ones, though the chief couplings are given whole. In the model, parallel spins lie 31 meV per spin above this order, with the structure held.", "In the model this order is stable against every small turn, so no spiral, canting or other order lies lower.", "Moments this small change their size as they turn, which the model leaves out, so the temperatures may be wrong by a factor of two or more. Couplings that oppose this order cancel 48% of those that favour it. The Monte Carlo's figure is sensitive to errors in that share. In a ferrimagnet the Curie–Weiss temperature describes only the susceptibility far above the transition, and says little about the transition itself.", "The magnons are from linear spin-wave theory without anisotropy. Their stiffness is the geometric mean of three principal values that run from 360 to 940 meV Å². The higher magnons would be broadened by the electrons' spin flips. The model holds these small moments at a fixed size, so its magnons may be far off.", "The response is on a k-mesh of 490 points, with a smearing of 0.1 eV.", "A metal's distant couplings converge slowly. In our test on 142 metals of up to 16 atoms, by the force theorem, a k-mesh 1.5 times as fine, with the couplings faded out by 36 Å, changed the mean-field temperature by a median 1%. It changed those stiffnesses and magnon speeds that we would give as values by a median 3%, and one in ten by over 14%, and it reversed the order's stability against small turns in 9 of the metals.", "The remaining notes are on the crystal's structure and ground state.", "The crystal lies 45 meV per atom above another structure of this formula, a measured one (COD 1539602) in space group I4/mcm.", "The magnetic order is undecided, since the lowest states are too close to rank with confidence."]}, "run_times": {"this_property": ["r²SCAN single point (16 atoms, 96 k-points, spin-polarised, light settings): 38 s on 4 vCPUs (AMD EPYC).", "r²SCAN single point with exchange couplings (16 atoms, 490 k-points, spin-polarised): 23 min on 16 vCPUs (Intel Xeon).", "UppASD, classical Heisenberg Monte Carlo temperature scan with the model's ground state and spin waves (10 spins and 13,836 couplings per cell, supercells of some thousands of spins): 7.9 min on 4 vCPUs (AMD EPYC).", "Together these used 6.8 vCPU-hours."]}}